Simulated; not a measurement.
{"material": "Zr₅Si₃ on AlN(0001)", "family": "contacts to nitride semiconductors", "design": {"semiconductor": "AlN", "face": "(0001)", "contact": "Zr5Si3"}, "name": "Zr₅Si₃ on AlN(0001)", "semiconductor": "AlN", "semiconductor_face": "(0001)", "contact": "Zr5Si3", "contact_structure": "Mn₅Si₃ type", "contact_space_group": "P6_3/mcm", "spin": "none, so any magnetic order is left out", "terminating_element": null, "segregated_element": null, "method": "Periodic cells of alternating semiconductor and contact, each with two interfaces and its own orientation of the contact, which takes the strain. The learned potential PET-MAD chose each cell's endings and arrangement. Our DFT code then relaxed all but the semiconductor's middle in r²SCAN (PAW, 480 eV). A barrier joins r²SCAN's Fermi level to the bulk's HSE06 band edges through the electrostatic potential in that middle, with spin–orbit coupling in the valence edge. It is the named face's, and the interface energy is the mean of that face's and the opposite one's. The interface energy is against the bulk semiconductor and the strained contact, whose strain energy is the learned potential's, at the chemical potentials given, which are in the middle of any range that is left free, and against the pure element for any added atoms. That with no reservoir has each cell at the potentials that favour it least, of those that the two crystals allow. A relaxation has settled once its forces are under 0.12 eV/Å and the next step promises under 0.03 eV, or once they are under 0.35 eV/Å and two steps have gained under 0.03 eV.", "check_against_measurements": {"summary": "This method failed its comparison with measurements on such contacts. Against published electron barriers of 13 contacts on GaN and AlN, it was 1.16 eV off (root mean square), though studies of n-type and p-type layers differ by more than that among themselves. Within one study, the difference between two contacts was 1.00 eV off, which is worse than the 0.42 eV of predicting none. AlGaN₂, BN, most compounds and interface energies are unchecked. That comparison came before the search was made to favour stoichiometric faces, and a rerun of most of its cases was still worse than predicting none. The calculated gaps of GaN and AlN are 3.15 and 5.61 eV, against a measured 3.43 (Liu et al., MRS Proceedings) and 6.02 (Physical Review B 82, 075208, 2010). So these values are this method's, and aren't known to be a real contact's.", "properties": {}}, "notes": ["with one cell, the barrier is that of the arrangement found, and another search could give a different one", "on this polar face the barrier is rough, as the potential's slope in the semiconductor's middle is followed in a straight line to the face", "every interface is clean and at 0 K; the search lets the outer 3 to 4 Å of each crystal mix, which for a reactive metal can take up most or all of the contact, as that may be only 11 Å thick", "the search is short and can miss the lowest arrangement, and the barriers have no image lowering or band bending", "the k-mesh is shifted to leave out the zone's centre, so states at a band's very edge aren't sampled; a negative barrier means that the Fermi level lies in the band, and its size is rough", "VASP supplied the band edges' small steps from the k-mesh to the true extrema, and the spin–orbit shift", "in choosing the cells, any more or less N than a stoichiometric face has was priced at whichever end of the semiconductor's range of chemical potentials favours it least", "the search could add or remove outer atoms, so the element that meets the contact needn't be the one that usually ends this face"], "electron_barrier_eV": 2.05, "hole_barrier_eV": 3.56, "hse06_band_gap_eV": 5.61, "interface_energy_J_per_m2": 2.13, "interface_energy_with_no_reservoir_J_per_m2": 2.17, "values_are": "means over the cells", "cells_without_a_result": 0, "barrier_standard_error_eV": 0.27, "barrier_standard_error_is": "from the 0.27 eV by which such a contact's cells usually scatter", "chemical_potentials_against_the_elements_eV": {"Al": -1.63, "N": -1.63, "Zr": -0.7, "Si": -1.17}, "cells": [{"contact_face": "(0001)", "contact_strains_percent": [2.8, 2.8], "area_angstrom2": 58.5, "formula": "Al63N63Si17Zr28", "electron_barrier_eV": 2.05, "hole_barrier_eV": 3.56, "interface_energy_J_per_m2": 2.13, "rough_electron_barrier_at_the_opposite_face_eV": 2.49, "k_mesh": [4, 4, 1], "largest_force_eV_per_angstrom": 0.16, "relaxation_settled": true, "thickest_mixed_layer_angstrom": 0.0, "contact_atoms": 45, "contact_atoms_over_3.6_angstrom_from_the_semiconductors": 30, "structure_from_the_learned_potential": {"lattice_angstrom": [[-1.553, 8.069, 0.0], [-6.212, -5.38, 0.0], [-1.379, 0.639, 37.976]], "species": ["Zr", "Zr", "Zr", "Si", "Si", "Si", "Zr", "Zr", "Si", "Si", "Zr", "Zr", "Zr", "N", "N", "N", "N", "N", "N", "N", "Al", "Al", "Al", "Al", "Al", "Al", "Al", "N", "N", "N", "N", "N", "N", "N", "Al", "Al", "Al", "Al", "Al", "Al", "Al", "N", "N", "N", "N", "N", "N", "N", "Al", "Al", "Al", "Al", "Al", "Al", "Al", "N", "N", "N", "N", "N", "N", "N", "Al", "Al", "Al", "Al", "Al", "Al", "Al", "N", "N", "N", "N", "N", "N", "N", "Al", "Al", "Al", "Al", "Al", "Al", "Al", "N", "N", "N", "N", "N", "N", "N", "Al", "Al", "Al", "Al", "Al", "Al", "Al", "N", "N", "N", "N", "N", "N", "N", "Al", "Al", "Al", "Al", "Al", "Al", "Al", "N", "N", "N", "N", "N", "N", "N", "Al", "Al", "Al", "Al", "Al", "Al", "Al", "N", "N", "N", "N", "N", "N", "N", "Al", "Al", "Al", "Al", "Al", "Al", "Al", "Si", "Si", "Si", "Zr", "Zr", "Zr", "Zr", "Zr", "Si", "Si", "Si", "Zr", "Zr", "Zr", "Zr", "Zr", "Si", "Si", "Zr", "Zr", "Si", "Zr", "Zr", "Zr", "Si", "Zr", "Si", "Si", "Zr", "Zr", "Zr", "Zr"], "cartesian_positions_angstrom": [[-3.69, -3.125, -14.685], [-6.35, 1.603, -14.639], [-2.859, 2.248, -14.634], [-6.341, -4.115, -14.582], [-4.203, -0.241, -14.565], [-2.396, 5.08, -14.52], [-6.451, -1.267, -12.994], [-1.614, -0.748, -12.891], [-1.556, 1.942, -12.156], [-4.005, -2.023, -12.186], [-3.405, 4.045, -12.124], [-6.637, 3.595, -12.09], [-4.349, 0.83, -12.003], [-4.681, 2.7, -10.427], [-6.129, -0.014, -10.39], [-1.621, 2.701, -10.332], [-4.642, -2.739, -10.326], [-3.121, 5.348, -10.309], [-7.751, 2.692, -10.302], [-3.138, 0.051, -10.192], [-1.495, 4.538, -9.728], [-6.231, 1.748, -9.688], [-1.562, -0.895, -9.695], [-6.272, -3.578, -9.648], [-4.662, -0.932, -9.643], [-3.121, 1.821, -9.588], [-4.667, 4.476, -9.599], [-1.536, 4.486, -7.834], [-6.201, 1.787, -7.809], [-6.222, -3.575, -7.794], [-1.55, -0.903, -7.807], [-4.661, -0.92, -7.775], [-3.113, 1.818, -7.747], [-4.668, 4.472, -7.76], [-1.556, 8.062, -7.184], [-3.093, 5.379, -7.18], [-6.207, -0.005, -7.17], [-3.103, -0.007, -7.176], [-1.553, 2.711, -7.152], [-4.667, -2.694, -7.14], [-4.672, 2.685, -7.134], [-4.661, -2.694, -5.272], [-6.214, 0.0, -5.289], [-3.105, -0.002, -5.29], [-4.665, 2.687, -5.268], [0.001, -0.001, -5.298], [-1.551, 2.695, -5.28], [-3.102, 5.376, -5.294], [-6.214, -3.59, -4.666], [-1.552, 4.486, -4.665], [-4.659, -0.895, -4.669], [-6.217, 1.791, -4.665], [-1.553, -0.898, -4.675], [-3.106, 1.79, -4.669], [-4.656, 4.484, -4.666], [-6.212, -3.586, -2.781], [-1.553, 4.483, -2.781], [-4.659, -0.897, -2.781], [-6.212, 1.793, -2.781], [-1.553, -0.897, -2.781], [-3.106, 1.793, -2.781], [-4.659, 4.483, -2.781], [-4.659, -2.69, -2.193], [-6.212, 0.0, -2.193], [-3.106, 0.0, -2.193], [-4.659, 2.69, -2.193], [0.0, 0.0, -2.193], [-1.553, 2.69, -2.193], [-3.106, 5.38, -2.193], [-4.659, -2.69, -0.294], [-6.212, 0.0, -0.294], [-3.106, 0.0, -0.294], [-4.659, 2.69, -0.294], [0.0, 0.0, -0.294], [-1.553, 2.69, -0.294], [-3.106, 5.38, -0.294], [-6.212, -3.586, 0.294], [-1.553, 4.483, 0.294], [-4.659, -0.897, 0.294], [-6.212, 1.793, 0.294], [-1.553, -0.897, 0.294], [-3.106, 1.793, 0.294], [-4.659, 4.483, 0.294], [-6.212, -3.586, 2.193], [-1.553, 4.483, 2.193], [-4.659, -0.897, 2.193], [-6.212, 1.793, 2.193], [-1.553, -0.897, 2.193], [-3.106, 1.793, 2.193], [-4.659, 4.483, 2.193], [-4.659, -2.69, 2.781], [-6.212, 0.0, 2.781], [-3.106, 0.0, 2.781], [-4.659, 2.69, 2.781], [0.0, 0.0, 2.781], [-1.553, 2.69, 2.781], [-3.106, 5.38, 2.781], [-4.663, -2.693, 4.694], [-6.206, 0.008, 4.694], [-3.106, 0.0, 4.693], [-4.66, 2.696, 4.694], [0.006, -0.002, 4.694], [-1.549, 2.681, 4.694], [-3.115, 5.381, 4.694], [-6.207, -3.594, 5.27], [-1.553, 4.483, 5.233], [-4.657, -0.902, 5.255], [-6.207, 1.802, 5.27], [-1.549, -0.892, 5.255], [-3.112, 1.795, 5.256], [-4.668, 4.484, 5.27], [-1.552, 4.484, 7.126], [-3.118, 1.796, 7.173], [-1.544, -0.886, 7.173], [-4.654, -0.907, 7.173], [-6.202, -3.604, 7.207], [-4.679, 4.486, 7.208], [-6.2, 1.811, 7.208], [-3.096, 5.379, 7.693], [-1.555, 2.7, 7.692], [-6.218, -0.006, 7.694], [-3.105, 0.001, 7.716], [-1.553, 8.054, 7.77], [-4.674, -2.679, 7.77], [-4.643, 2.699, 7.77], [-1.551, 2.713, 9.581], [-3.087, 5.368, 9.582], [-6.233, -0.008, 9.584], [-3.106, -0.0, 9.638], [-1.562, 8.018, 9.772], [-4.7, -2.654, 9.773], [-4.608, 2.709, 9.773], [-4.639, 4.553, 10.24], [-6.283, -3.602, 10.243], [-6.162, 1.743, 10.242], [-3.017, 1.765, 10.243], [-1.622, -0.958, 10.246], [-4.68, -0.804, 10.246], [-1.554, 4.483, 10.252], [-3.746, 5.611, 12.539], [-5.686, 0.442, 12.543], [-1.431, 2.016, 12.545], [-4.979, -2.517, 12.608], [-4.342, 2.886, 12.612], [-1.537, 7.703, 12.613], [-3.1, -0.001, 13.445], [-1.55, 4.481, 13.646], [-5.255, -1.331, 15.127], [-3.179, 2.526, 15.13], [-2.429, 6.868, 15.131], [-4.608, 4.976, 15.168], [-5.807, 1.508, 15.171], [-0.449, 1.588, 15.169], [-3.103, -0.002, 16.474], [-1.55, 4.481, 16.514], [-1.451, 1.929, 17.894], [-3.808, 5.67, 17.897], [-4.209, 2.887, 17.897], [-1.597, 7.579, 17.897], [-5.601, 0.456, 17.899], [-5.054, -2.409, 17.893], [-3.1, -0.002, 19.284], [-1.552, 4.477, 19.284], [-5.256, -1.365, 20.636], [-4.602, 4.97, 20.65], [-3.202, 2.532, 20.656], [-2.4, 6.881, 20.653], [-5.804, 1.495, 20.658], [-0.453, 1.582, 20.646], [-3.099, -0.023, 22.092], [-1.556, 4.486, 22.06]]}, "structure_relaxed_in_r2scan": {"lattice_angstrom": [[-1.553, 8.069, 0.0], [-6.212, -5.38, 0.0], [-1.691, 0.321, 38.056]], "species": ["Zr", "Zr", "Zr", "Si", "Si", "Si", "Zr", "Zr", "Si", "Si", "Zr", "Zr", "Zr", "N", "N", "N", "N", "N", "N", "N", "Al", "Al", "Al", "Al", "Al", "Al", "Al", "N", "N", "N", "N", "N", "N", "N", "Al", "Al", "Al", "Al", "Al", "Al", "Al", "N", "N", "N", "N", "N", "N", "N", "Al", "Al", "Al", "Al", "Al", "Al", "Al", "N", "N", "N", "N", "N", "N", "N", "Al", "Al", "Al", "Al", "Al", "Al", "Al", "N", "N", "N", "N", "N", "N", "N", "Al", "Al", "Al", "Al", "Al", "Al", "Al", "N", "N", "N", "N", "N", "N", "N", "Al", "Al", "Al", "Al", "Al", "Al", "Al", "N", "N", "N", "N", "N", "N", "N", "Al", "Al", "Al", "Al", "Al", "Al", "Al", "N", "N", "N", "N", "N", "N", "N", "Al", "Al", "Al", "Al", "Al", "Al", "Al", "N", "N", "N", "N", "N", "N", "N", "Al", "Al", "Al", "Al", "Al", "Al", "Al", "Si", "Si", "Si", "Zr", "Zr", "Zr", "Zr", "Zr", "Si", "Si", "Si", "Zr", "Zr", "Zr", "Zr", "Zr", "Si", "Si", "Zr", "Zr", "Si", "Zr", "Zr", "Zr", "Si", "Zr", "Si", "Si", "Zr", "Zr", "Zr", "Zr"], "cartesian_positions_angstrom": [[-3.388, -2.801, -14.954], [-6.015, 1.912, -14.718], [-2.535, 2.533, -14.69], [-5.979, -3.793, -14.676], [-3.876, 0.043, -14.581], [-2.103, 5.367, -14.615], [-6.188, -0.858, -12.98], [-1.166, -0.338, -13.098], [-1.347, 2.323, -12.064], [-3.572, -1.54, -12.641], [-3.263, 4.488, -12.165], [-6.378, 4.019, -12.032], [-4.054, 1.075, -11.999], [-4.64, 2.736, -10.406], [-6.141, -0.021, -10.427], [-1.58, 2.687, -10.208], [-4.696, -2.796, -10.105], [-3.099, 5.354, -10.208], [-7.758, 2.722, -10.355], [-3.162, 0.108, -10.122], [-1.463, 4.526, -9.699], [-6.239, 1.764, -9.795], [-1.568, -0.854, -9.758], [-6.26, -3.623, -9.564], [-4.666, -0.952, -9.708], [-3.117, 1.86, -9.526], [-4.667, 4.481, -9.576], [-1.528, 4.485, -7.787], [-6.204, 1.789, -7.835], [-6.248, -3.604, -7.694], [-1.552, -0.897, -7.807], [-4.666, -0.912, -7.769], [-3.118, 1.833, -7.68], [-4.649, 4.468, -7.709], [-1.558, 8.039, -7.184], [-3.086, 5.389, -7.192], [-6.195, 0.004, -7.19], [-3.107, -0.01, -7.205], [-1.554, 2.714, -7.123], [-4.67, -2.693, -7.175], [-4.69, 2.686, -7.134], [-4.661, -2.692, -5.27], [-6.209, 0.004, -5.282], [-3.105, -0.004, -5.284], [-4.676, 2.684, -5.249], [0.003, -0.012, -5.277], [-1.555, 2.699, -5.241], [-3.101, 5.38, -5.28], [-6.21, -3.593, -4.685], [-1.55, 4.493, -4.677], [-4.657, -0.898, -4.689], [-6.22, 1.787, -4.67], [-1.555, -0.898, -4.687], [-3.111, 1.788, -4.684], [-4.659, 4.486, -4.686], [-6.212, -3.586, -2.781], [-1.553, 4.483, -2.781], [-4.659, -0.897, -2.781], [-6.212, 1.793, -2.781], [-1.553, -0.897, -2.781], [-3.106, 1.793, -2.781], [-4.659, 4.483, -2.781], [-4.659, -2.69, -2.193], [-6.212, 0.0, -2.193], [-3.106, 0.0, -2.193], [-4.659, 2.69, -2.193], [0.0, 0.0, -2.193], [-1.553, 2.69, -2.193], [-3.106, 5.38, -2.193], [-4.659, -2.69, -0.294], [-6.212, 0.0, -0.294], [-3.106, 0.0, -0.294], [-4.659, 2.69, -0.294], [0.0, 0.0, -0.294], [-1.553, 2.69, -0.294], [-3.106, 5.38, -0.294], [-6.212, -3.586, 0.294], [-1.553, 4.483, 0.294], [-4.659, -0.897, 0.294], [-6.212, 1.793, 0.294], [-1.553, -0.897, 0.294], [-3.106, 1.793, 0.294], [-4.659, 4.483, 0.294], [-6.212, -3.586, 2.193], [-1.553, 4.483, 2.193], [-4.659, -0.897, 2.193], [-6.212, 1.793, 2.193], [-1.553, -0.897, 2.193], [-3.106, 1.793, 2.193], [-4.659, 4.483, 2.193], [-4.659, -2.69, 2.781], [-6.212, 0.0, 2.781], [-3.106, 0.0, 2.781], [-4.659, 2.69, 2.781], [0.0, 0.0, 2.781], [-1.553, 2.69, 2.781], [-3.106, 5.38, 2.781], [-4.663, -2.694, 4.684], [-6.208, 0.008, 4.682], [-3.106, -0.0, 4.681], [-4.66, 2.695, 4.683], [0.005, -0.001, 4.683], [-1.548, 2.683, 4.682], [-3.115, 5.379, 4.682], [-6.207, -3.594, 5.283], [-1.553, 4.483, 5.246], [-4.659, -0.902, 5.263], [-6.208, 1.801, 5.282], [-1.548, -0.894, 5.263], [-3.11, 1.796, 5.262], [-4.668, 4.483, 5.283], [-1.554, 4.484, 7.125], [-3.112, 1.798, 7.158], [-1.546, -0.893, 7.16], [-4.66, -0.905, 7.161], [-6.203, -3.603, 7.2], [-4.677, 4.484, 7.2], [-6.203, 1.808, 7.198], [-3.095, 5.376, 7.732], [-1.555, 2.702, 7.728], [-6.222, -0.008, 7.731], [-3.106, 0.0, 7.724], [-1.559, 8.048, 7.799], [-4.672, -2.675, 7.799], [-4.64, 2.693, 7.796], [-1.547, 2.711, 9.593], [-3.094, 5.366, 9.598], [-6.235, -0.004, 9.597], [-3.106, 0.002, 9.612], [-1.576, 8.007, 9.757], [-4.699, -2.64, 9.758], [-4.597, 2.699, 9.749], [-4.653, 4.543, 10.27], [-6.274, -3.613, 10.267], [-6.158, 1.754, 10.272], [-3.006, 1.756, 10.268], [-1.641, -0.961, 10.273], [-4.675, -0.787, 10.268], [-1.556, 4.482, 10.341], [-3.76, 5.589, 12.537], [-5.687, 0.43, 12.542], [-1.434, 2.024, 12.537], [-4.949, -2.622, 12.583], [-4.442, 2.893, 12.597], [-1.456, 7.783, 12.596], [-3.094, -0.014, 13.313], [-1.56, 4.488, 13.61], [-5.251, -1.325, 15.09], [-3.164, 2.514, 15.112], [-2.442, 6.868, 15.108], [-4.609, 4.966, 15.139], [-5.808, 1.504, 15.136], [-0.445, 1.587, 15.11], [-3.109, -0.014, 16.422], [-1.538, 4.484, 16.478], [-1.474, 1.94, 17.845], [-3.806, 5.661, 17.86], [-4.245, 2.892, 17.883], [-1.594, 7.573, 17.881], [-5.605, 0.454, 17.88], [-5.057, -2.413, 17.854], [-3.089, -0.016, 19.235], [-1.56, 4.482, 19.243], [-5.255, -1.367, 20.534], [-4.598, 4.958, 20.622], [-3.188, 2.522, 20.647], [-2.392, 6.879, 20.635], [-5.798, 1.472, 20.668], [-0.434, 1.578, 20.591], [-3.093, -0.027, 22.016], [-1.572, 4.48, 22.039]]}}], "run_times": ["structure search with the learned potential PET-MAD (171 atoms): 743 s on 16 vCPUs (AMD EPYC).", "r²SCAN relaxation in our DFT code (171 atoms): 244 s on 16 vCPUs (AMD EPYC).", "r²SCAN single point in our DFT code (171 atoms): 700 s on 16 vCPUs (Intel Xeon)."]}